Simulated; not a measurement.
{"property": "hyperfine couplings of a paramagnetic defect, as ESR and ENDOR would see them", "host": "wurtzite AlN", "formula": "AlN", "defect": "B on a site of Al next to a vacancy of Al", "symbol": "B_Al–v_Al", "charge": -1, "spin_S": "1", "method": "Every coupling is calculated by DFT, and not measured, in the plane-wave PAW program VASP 6.6.1 (a patched build), with the tensors as in Szász, Hornos, Marsman and Gali (Phys. Rev. B 88, 075202). Each is under its method's name: the screened hybrid HSE06; DD-PBE0, an unscreened hybrid with a share of 1/ε∞ = 0.236 of exact exchange (with ε∞ from r²SCAN in our DFT code); the meta-GGA r²SCAN; or the GGA PBEsol. With less exact exchange a trapped carrier tends to spread further. The cell has 160 sites, on r²SCAN's lattice from our DFT code, with the Γ point alone, a cutoff of 400 eV and the PAW files Al_GW, B and N. The starting structure and the spin came from an earlier search over sites, shapes and spins, in r²SCAN and HSE06 in our DFT code. HSE06 relaxed it at that spin, aiming at forces under 0.05 eV/Å. Each method was then made self-consistent at that one structure and spin, from HSE06's orbitals. To show the one k-point's error, which is probably smaller in the hybrids, PBEsol was also run on a 2×2×2 Monkhorst–Pack mesh. The contact term includes VASP's perturbative term for the core's polarisation at B and N, which VASP finds with a GGA's potential in every method. It leaves out the frozen core's polarisation at Al. No zero-field splitting is given, since this method can't give one for spins on heavier atoms or on separate anions. The calculation is scalar-relativistic, with no spin–orbit coupling, and so has no g shift and no orbital term. It has no vibrations either. Nuclear spins, moments and abundances are from EasySpin's table, after Stone (IAEA INDC(NDS)-0658 and 0650).", "lab_check": "For nuclei other than transition-metal guests' own, the method passed its check against 73 measured couplings of 45 centres: HSE06's median error in a coupling's size was 7%, with 65 within 30%. DD-PBE0's was 7%, r²SCAN's 10% and PBEsol's 19%. HSE06's median error in 16 measured quadrupole couplings' sizes was 8%, and 58 of 71 centres had the point group of their source's model. Signs weren't checked, and many of the measured values were read from abstracts or from others' tables. Another 8 measured centres have no finished calculation.", "known_error": "In tests in HSE06 on a few centres, the largest coupling of the atom with the most spin changed by up to 7% in a cell twice as large (5 centres, in SiC, AlN, Si₃N₄ and HfO₂), by up to 3% with a higher cutoff and finer grids (9 centres), and by under 1% when relaxed further (10). In the first two of those tests, weaker couplings changed by up to 11% and 6%. All of those were at the Γ point. For five more centres in smaller cells of InGaZnO₄, In₂O₃ and ZnO, three of them at a mean-value point, the higher cutoff and finer grids changed none by over 4%. In narrower gaps the spin reaches further, and the errors are larger: for Se⁺ in Si, in PBEsol, 512 sites on a mesh changed the nearest Si's coupling by about 20%, and a weaker one by over a factor of two. Each PAW file was tested on a few small radicals or free ions, against all-electron X2C in PySCF in the same functional, with the coupling's operator by our own code. Each isotope below has VASP's error in a for the worst test with s-like spin, and for the worst with pure p or d spin, whose a comes from polarisation alone, where there was such a test. Those errors are percentages of the all-electron HSE06 value, and a positive one lies on the side away from zero. With p or d spin, much of r²SCAN's and PBEsol's difference from HSE06 in a is this error in the core's treatment, so b and the atoms' spins compare the functionals more fairly. The field gradients weren't tested in that way. Quadrupole couplings of B, Zn, Ga, Ge and In may be somewhat off. Searching 61 defects again, with three times the random moves, found a lower state at 7 of their 183 stable charges (4%).", "definitions": "Couplings are for H = S·A·I, with the state's whole spin S, and include the sign of the isotope's magnetic moment. The isotropic part a is the contact term. The axial part b is half of the dipolar principal value of largest size, so an axial tensor has a + 2b along its axis and a − b across it. At g = 2, 28.0 MHz splits a line by 1 mT. Vzz is the electric field gradient's principal value of largest size, and η is |Vxx − Vyy|/|Vzz|. In the methods other than HSE06, b and Vzz are from the principal values whose axes lie nearest to HSE06's. An atom's spin is the net spin, in electrons, of all the space that is nearer to it than to any other atom, so a vacancy's is shared among its neighbours. The parts by angular momentum are those within its PAW sphere, which misses much of a diffuse orbital and can take in some of a neighbour's. Places are in Å from the defect's middle. They and the axes are in the Cartesian frame of the primitive cell below. A small v is a vacancy.", "notes": ["The quadrupole coupling of Al may be somewhat too small, through its PAW file."], "structure_in_HSE06": {"in_words": "One B lies on a 4-fold site of Al, with 4 N at 1.59 to 1.66 Å. A 4-fold site of Al is empty, 3.18 Å from the B.", "atoms_as_element_x_y_z_spin": ["B -1.59 0.01 0.02 -0.01", "N -0.44 -0.90 -0.59 0.81", "N -1.55 1.57 -0.53 0.00", "N -1.54 0.00 1.68 0.00", "N -2.93 -0.80 -0.54 0.08", "N 1.59 1.92 -0.61 0.10", "N 3.29 -1.00 -0.62 0.07", "N 1.59 -0.01 2.11 0.76"]}, "spin_on_all_atoms_by_element": {"HSE06": {"Al": 0.01, "B": -0.01, "N": 2.0}, "DD-PBE0": {"Al": 0.01, "B": -0.01, "N": 2.0}, "r²SCAN": {"Al": 0.01, "B": -0.02, "N": 2.01}, "PBEsol": {"Al": 0.05, "B": -0.01, "N": 1.96}, "PBEsol on the mesh": {"Al": 0.05, "B": -0.01, "N": 1.96}}, "isotopes": {"¹¹B": {"I": "3/2", "γ/2π_MHz/T": 13.663, "Q_barn": 0.04059, "natural_abundance_percent": 80.1, "tests_on_radicals": {"with s-like spin": {"all_electron_a_in_HSE06_MHz": 375, "VASP's_error_percent": {"HSE06": 1, "r²SCAN": 2, "PBEsol": 4}}, "with pure p spin": {"all_electron_a_in_HSE06_MHz": -22.0, "VASP's_error_percent": {"HSE06": 99, "r²SCAN": -81, "PBEsol": 5}}, "VASP's_error_in_b_in_HSE06_percent": 2}}, "¹⁴N": {"I": "1", "γ/2π_MHz/T": 3.078, "Q_barn": 0.02044, "natural_abundance_percent": 99.632, "tests_on_radicals": {"with s-like spin": {"all_electron_a_in_HSE06_MHz": 127, "VASP's_error_percent": {"HSE06": 2, "r²SCAN": 13, "PBEsol": 5}}, "with pure p spin": {"all_electron_a_in_HSE06_MHz": 26.2, "VASP's_error_percent": {"HSE06": 6, "r²SCAN": 67, "PBEsol": 22}}, "VASP's_error_in_b_in_HSE06_percent": 3}}, "²⁷Al": {"I": "5/2", "γ/2π_MHz/T": 11.103, "Q_barn": 0.1466, "natural_abundance_percent": 100.0, "tests_on_radicals": {"with s-like spin": {"all_electron_a_in_HSE06_MHz": 640, "VASP's_error_percent": {"HSE06": -1, "r²SCAN": -5, "PBEsol": 0}}, "with pure p spin": {"all_electron_a_in_HSE06_MHz": -118, "VASP's_error_percent": {"HSE06": 4, "r²SCAN": 11, "PBEsol": -4}}, "VASP's_error_in_b_in_HSE06_percent": 0}}}, "about_the_shells": "No symmetry was imposed on the runs. The approximate point group has those of the crystal's operations that keep the nearby atoms within 0.07 Å (0.2 Å in a flexible network, if its bonds match), and the main spins and their couplings within 15%, in HSE06 or on a mesh if one was run. Spins and tensors are averaged over it, since the supercell and its k-point often have less symmetry than the defect. Where they split like nuclei by more than that, the group found is too low. A shell is the nuclei of one element that lie about as far from the defect's middle and whose principal values match within about 5% of the largest, by symmetry or by chance. Its values are their mean, and its place, neighbours and axis are those of one of them. Only the defect's own atoms, those with the most spin and the most strongly coupled are given, and none that lies nearly as close to the defect's image in the next cell. The values are for one frozen structure, whose spin can be gathered on fewer atoms than ESR finds. A real centre that hops or tunnels between like distortions shows their average, and one on another of the host's sites may differ.", "approximate_point_group": "C1", "shells": [{"nucleus": "¹¹B", "count": 1, "role": "the defect's own", "place_Å": "-1.59 0.01 0.02", "from_the_nearest_atom_with_the_most_spin_Å": 1.59, "neighbours": "4 N at 1.59 to 1.66 Å", "spin_on_each_atom": {"HSE06": -0.012, "DD-PBE0": -0.012, "r²SCAN": -0.016, "PBEsol": -0.006, "PBEsol on the mesh": -0.006}, "spin_in_its_sphere_in_HSE06": {"s": -0.005, "p": -0.015}, "isotropic_a_MHz": {"HSE06": -11.8, "DD-PBE0": -11.7, "r²SCAN": -13.4, "PBEsol": -8.82, "PBEsol on the mesh": -8.6}, "core's_part_of_a_in_HSE06_MHz": 1.08, "axial_b_MHz": {"HSE06": 1.34, "DD-PBE0": 1.34, "r²SCAN": 1.22, "PBEsol": 1.09, "PBEsol on the mesh": 1.07}, "principal_values_in_HSE06_MHz": [-13.6, -12.7, -9.16], "axis_of_b_in_HSE06": "0.74 -0.58 -0.35", "quadrupole_coupling_eQVzz/h_MHz": {"HSE06": -0.34, "DD-PBE0": -0.34, "r²SCAN": -0.39, "PBEsol": -0.42, "PBEsol on the mesh": -0.42}, "η_in_HSE06": 0.53}, {"nucleus": "¹⁴N", "count": 1, "role": "the one with the most spin in HSE06", "place_Å": "-0.44 -0.90 -0.59", "neighbours": "1 B at 1.59 Å and 2 Al at 1.94 to 1.95 Å", "spin_on_each_atom": {"HSE06": 0.814, "DD-PBE0": 0.811, "r²SCAN": 0.783, "PBEsol": 0.687, "PBEsol on the mesh": 0.679}, "spin_in_its_sphere_in_HSE06": {"s": 0.021, "p": 0.523}, "isotropic_a_MHz": {"HSE06": 15.3, "DD-PBE0": 15.0, "r²SCAN": 26.6, "PBEsol": 10.3, "PBEsol on the mesh": 9.89}, "core's_part_of_a_in_HSE06_MHz": -19.1, "axial_b_MHz": {"HSE06": 19.1, "DD-PBE0": 19.0, "r²SCAN": 18.6, "PBEsol": 16.0, "PBEsol on the mesh": 15.8}, "principal_values_in_HSE06_MHz": [53.4, -3.89, -3.58], "axis_of_b_in_HSE06": "0.80 0.49 0.33", "quadrupole_coupling_eQVzz/h_MHz": {"HSE06": 4.55, "DD-PBE0": 4.54, "r²SCAN": 4.31, "PBEsol": 3.62, "PBEsol on the mesh": 3.54}, "η_in_HSE06": 0.48}, {"nucleus": "¹⁴N", "count": 1, "place_Å": "1.59 -0.01 2.11", "from_the_nearest_atom_with_the_most_spin_Å": 3.49, "neighbours": "3 Al at 1.87 Å", "spin_on_each_atom": {"HSE06": 0.762, "DD-PBE0": 0.758, "r²SCAN": 0.696, "PBEsol": 0.582, "PBEsol on the mesh": 0.584}, "spin_in_its_sphere_in_HSE06": {"s": 0.02, "p": 0.487}, "isotropic_a_MHz": {"HSE06": 14.3, "DD-PBE0": 14.0, "r²SCAN": 23.4, "PBEsol": 9.54, "PBEsol on the mesh": 9.69}, "core's_part_of_a_in_HSE06_MHz": -17.5, "axial_b_MHz": {"HSE06": 17.6, "DD-PBE0": 17.5, "r²SCAN": 16.4, "PBEsol": 13.2, "PBEsol on the mesh": 13.3}, "principal_values_in_HSE06_MHz": [49.4, -3.41, -3.14], "axis_of_b_in_HSE06": "-0.03 -0.03 1.00", "quadrupole_coupling_eQVzz/h_MHz": {"HSE06": 5.02, "DD-PBE0": 5.0, "r²SCAN": 4.52, "PBEsol": 3.6, "PBEsol on the mesh": 3.6}, "η_in_HSE06": 0.02}, {"nucleus": "²⁷Al", "count": 1, "place_Å": "-0.03 -0.91 2.40", "from_the_nearest_atom_with_the_most_spin_Å": 3.02, "neighbours": "4 N at 1.87 to 1.93 Å", "spin_on_each_atom": {"HSE06": 0.001, "DD-PBE0": 0.001, "r²SCAN": -0.002, "PBEsol": 0.002, "PBEsol on the mesh": 0.002}, "spin_in_its_sphere_in_HSE06": {"s": -0.003, "p": -0.005, "d": 0.004}, "isotropic_a_MHz": {"HSE06": -14.6, "DD-PBE0": -14.5, "r²SCAN": -13.7, "PBEsol": -10.3, "PBEsol on the mesh": -10.4}, "axial_b_MHz": {"HSE06": 0.49, "DD-PBE0": 0.49, "r²SCAN": 0.38, "PBEsol": 0.4, "PBEsol on the mesh": 0.41}, "principal_values_in_HSE06_MHz": [-15.3, -14.9, -13.6], "axis_of_b_in_HSE06": "0.86 0.43 0.29", "quadrupole_coupling_eQVzz/h_MHz": {"HSE06": 5.36, "DD-PBE0": 5.37, "r²SCAN": 5.26, "PBEsol": 5.42, "PBEsol on the mesh": 5.4}, "η_in_HSE06": 0.31}, {"nucleus": "²⁷Al", "count": 1, "place_Å": "0.00 -2.69 0.00", "from_the_nearest_atom_with_the_most_spin_Å": 1.94, "neighbours": "4 N at 1.88 to 1.94 Å", "spin_on_each_atom": {"HSE06": -0.001, "DD-PBE0": 0.0, "r²SCAN": -0.003, "PBEsol": 0.001, "PBEsol on the mesh": 0.002}, "spin_in_its_sphere_in_HSE06": {"s": -0.003, "p": -0.005, "d": 0.003}, "isotropic_a_MHz": {"HSE06": -13.9, "DD-PBE0": -13.8, "r²SCAN": -14.1, "PBEsol": -11.5, "PBEsol on the mesh": -11.3}, "axial_b_MHz": {"HSE06": 0.36, "DD-PBE0": 0.36, "r²SCAN": 0.27, "PBEsol": 0.3, "PBEsol on the mesh": 0.31}, "principal_values_in_HSE06_MHz": [-14.4, -14.1, -13.1], "axis_of_b_in_HSE06": "-0.60 0.71 -0.37", "quadrupole_coupling_eQVzz/h_MHz": {"HSE06": 5.08, "DD-PBE0": 5.07, "r²SCAN": 4.75, "PBEsol": 4.65, "PBEsol on the mesh": 4.68}, "η_in_HSE06": 0.58}, {"nucleus": "²⁷Al", "count": 1, "place_Å": "3.18 -0.93 2.43", "from_the_nearest_atom_with_the_most_spin_Å": 4.72, "neighbours": "4 N at 1.87 to 1.93 Å", "spin_on_each_atom": {"HSE06": -0.002, "DD-PBE0": -0.002, "r²SCAN": -0.004, "PBEsol": 0.0, "PBEsol on the mesh": 0.0}, "spin_in_its_sphere_in_HSE06": {"s": -0.003, "p": -0.005, "d": 0.003}, "isotropic_a_MHz": {"HSE06": -13.6, "DD-PBE0": -13.5, "r²SCAN": -13.1, "PBEsol": -10.1, "PBEsol on the mesh": -10.2}, "axial_b_MHz": {"HSE06": 0.49, "DD-PBE0": 0.49, "r²SCAN": 0.37, "PBEsol": 0.42, "PBEsol on the mesh": 0.41}, "principal_values_in_HSE06_MHz": [-14.2, -14.0, -12.7], "axis_of_b_in_HSE06": "0.90 -0.44 -0.03", "quadrupole_coupling_eQVzz/h_MHz": {"HSE06": 6.29, "DD-PBE0": 6.29, "r²SCAN": 6.13, "PBEsol": 6.17, "PBEsol on the mesh": 6.15}, "η_in_HSE06": 0.1}, {"nucleus": "²⁷Al", "count": 1, "place_Å": "1.59 1.83 2.44", "from_the_nearest_atom_with_the_most_spin_Å": 4.55, "neighbours": "4 N at 1.87 to 1.93 Å", "spin_on_each_atom": {"HSE06": -0.003, "DD-PBE0": -0.003, "r²SCAN": -0.005, "PBEsol": -0.001, "PBEsol on the mesh": 0.0}, "spin_in_its_sphere_in_HSE06": {"s": -0.003, "p": -0.006, "d": 0.003}, "isotropic_a_MHz": {"HSE06": -13.7, "DD-PBE0": -13.5, "r²SCAN": -13.2, "PBEsol": -10.2, "PBEsol on the mesh": -10.1}, "axial_b_MHz": {"HSE06": 0.44, "DD-PBE0": 0.44, "r²SCAN": 0.32, "PBEsol": 0.35, "PBEsol on the mesh": 0.37}, "principal_values_in_HSE06_MHz": [-14.2, -14.0, -12.8], "axis_of_b_in_HSE06": "0.08 1.00 0.01", "quadrupole_coupling_eQVzz/h_MHz": {"HSE06": 6.07, "DD-PBE0": 6.07, "r²SCAN": 5.92, "PBEsol": 5.94, "PBEsol on the mesh": 5.91}, "η_in_HSE06": 0.18}, {"nucleus": "²⁷Al", "count": 1, "place_Å": "0.00 -0.86 -2.49", "from_the_nearest_atom_with_the_most_spin_Å": 1.95, "neighbours": "4 N at 1.87 to 1.95 Å", "spin_on_each_atom": {"HSE06": 0.002, "DD-PBE0": 0.002, "r²SCAN": 0.0, "PBEsol": 0.004, "PBEsol on the mesh": 0.004}, "spin_in_its_sphere_in_HSE06": {"s": -0.003, "p": -0.005, "d": 0.004}, "isotropic_a_MHz": {"HSE06": -12.6, "DD-PBE0": -12.5, "r²SCAN": -12.8, "PBEsol": -10.3, "PBEsol on the mesh": -10.1}, "axial_b_MHz": {"HSE06": 0.4, "DD-PBE0": 0.4, "r²SCAN": 0.35, "PBEsol": 0.38, "PBEsol on the mesh": 0.38}, "principal_values_in_HSE06_MHz": [-13.0, -13.0, -11.8], "axis_of_b_in_HSE06": "-0.61 -0.30 0.73", "quadrupole_coupling_eQVzz/h_MHz": {"HSE06": 5.93, "DD-PBE0": 5.92, "r²SCAN": 5.51, "PBEsol": 5.21, "PBEsol on the mesh": 5.15}, "η_in_HSE06": 0.93}], "agreement_between_methods": {"about": "Each is against HSE06. The overlap is 1 − Σ|s − s′|/Σ(|s| + |s′|) over all atoms, and is 1 where their spins are the same. The counts and the mean are over the shells above that have a principal value of 5 MHz or more in HSE06, and the mean is of the changes' sizes, in the principal value whose axis lies nearest to that of HSE06's largest. DD-PBE0 has nearly HSE06's share of exact exchange in this host, so their agreement is little test.", "DD-PBE0": {"overlap_of_the_atoms'_spins": 1.0, "shells_with_the_same_sign_of_a": "8 of 8", "same_strongest_shell": true, "mean_change_in_the_largest_principal_value_percent": 1}, "r²SCAN": {"overlap_of_the_atoms'_spins": 0.95, "shells_with_the_same_sign_of_a": "8 of 8", "same_strongest_shell": true, "mean_change_in_the_largest_principal_value_percent": 8}, "PBEsol": {"overlap_of_the_atoms'_spins": 0.85, "shells_with_the_same_sign_of_a": "8 of 8", "same_strongest_shell": true, "mean_change_in_the_largest_principal_value_percent": 23}}, "host_crystal": {"space_group": "P6_3mc", "primitive_cell_Å": ["3.1071 0.0000 0.0000", "-1.5536 2.6908 0.0000", "0.0000 0.0000 4.9789"], "supercell_matrix": [[-4, 0, 0], [1, -2, 2], [2, 5, 0]], "nearest_image_Å": 12.4}, "run_times": ["a rough start in PBEsol or PBEsol+U, an HSE06 relaxation, and the couplings in HSE06 and then in the three other methods, and in PBEsol on a mesh, in VASP (159 atoms): 2,577 s on 16 vCPUs (Intel Xeon)."]}